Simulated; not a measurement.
{"film": "amorphous Al₂O₃", "guest": "Ta", "charge": "0", "method": "Plane-wave PAW DFT in our DFT code, at Γ, in fixed periodic cells with one added atom of the guest. Many starts were proposed by a learned potential, and r²SCAN found every structure here, with a cutoff of 330 eV, coarse grids and a held total spin. Energies are single points at those structures, with a free spin and the program's search for lower electronic states, in r²SCAN, r²SCAN+rVV10 and PBEsol at 570 eV, and in HSE06 and DD-PBE0 at 510 eV. (The cutoffs are smooth, and the program's warnings quote their upper ends, 10% higher.) Another method may prefer another site, spin or path than r²SCAN's. DD-PBE0 is PBE0 with 1/ε∞ of exact exchange, here 0.36. A full shell with a wide gap was tested for a magnetic state only in r²SCAN. There is no spin–orbit coupling, and no thermal or zero-point term. A cell's highest filled and lowest empty Kohn–Sham levels are given where they lie at the guest, shifted for its images, which can put them outside the gap.", "cells": "The film is modelled by 6 periodic cells, with no surface, which were chosen from 8 for a low energy and a wide gap. First the learned potential PET-MAD-S 1.6 quenched them from the melt at a median rate of about 60 K/ps, with springs to keep hot anions from pairing. r²SCAN, in an earlier build of our DFT code, then aged each by keeping whichever of over 100 local disturbances lowered it, and r²SCAN+rVV10 relaxed it to zero stress. This record uses 4 of them.", "check_against_measurements": "This film and charge haven't been checked. In the method's main check, which it missed, singly charged ions' barriers in SiO₂ and As₂Se₃ were about a quarter too low. Six looser comparisons were from 56% too low to 31% too high, and four disputed or doubtful measurements were missed by factors of 2 to 9.", "known_errors": "Cells' barriers scatter by a median 21% of their mean. A missed chain leaves a barrier too high, and a missed site too low. Searched twice as hard from another seed, 11 barriers under 2.8 eV moved by a mean of 7% (37% at worst). Higher ones are usually too high: 11 moved by a mean of 12% (39% at worst), mostly downwards. The RPA, at r²SCAN's structures, differed from 113 full shells' barriers by a mean of 4%, and VASP's r²SCAN from 14 barriers by 1%. In cells four times as large, 9 barriers at charge +1 moved by a mean of 1.4%, and 3 other saddles weren't found again. Real films have rarer and deeper traps, and other defects, than a few small cells do.", "film_alone": {"atoms_in_a_cell": {"Al": 44, "O": 66}, "density_g_per_cm3": 3.18, "r²SCAN_permittivity_at_Γ_as_a_median_of_three_cells": {"static": 7.99, "optical": 2.79}, "gap_at_Γ_eV": {"r²SCAN": 4.46, "r²SCAN+rVV10": 4.38, "PBEsol": 3.7, "HSE06": 5.53, "DD-PBE0": 7.41}}, "definitions": "A cell's barrier is the highest top on the lowest chain of hops found that takes the guest from its lowest site to a site at least 10 Å away, and counts from the lowest site. The search, in r²SCAN, pulled the guest from the low sites in many directions, ran elastic bands between some of them, converged the saddles that mattered, and relaxed to both sides of each. The other methods were run only at the first site and r²SCAN's one or two highest tops, so they can miss their own highest. It's that atom's own barrier, with no field and no other defect. The charge is the whole cell's, and the barrier has no correction for its images. The film's strain energy is that of its atoms as they stand, with the guest taken away, over the untouched film. Its lasting change compares the last site with the first, each emptied and relaxed. Two of the film's atoms count as bonded up to 0.33 Å over their covalent radii's sum, unless both are Si, Ge, B or P and they share two or more N, O or C neighbours. A bond is listed as broken or made only if their distance also changes by over 0.5 Å, and a metal's contacts with metals, Si or Ge aren't listed.", "this_charge's_mean_energy_over_the_stablest_at_mid-gap_eV": {"r²SCAN": 2.92, "HSE06": 4.1}, "mean_barrier_eV": {"r²SCAN": 5.42, "r²SCAN+rVV10": 5.4, "PBEsol": 5.13, "HSE06": 5.48, "DD-PBE0": 5.56}, "methods_spread_percent_of_r²SCAN's": 8, "methods_agree_on_the_cells'_order": true, "rates": {"about": "log₁₀ of the rate a second of such a move, from each method's mean barrier, with an assumed prefactor of 10¹³ a second, no field, and the film and the charge unchanged. An error of 0.2 eV is 1.5 powers of ten at 400 °C.", "100 °C": {"r²SCAN": -60.2, "r²SCAN+rVV10": -59.9, "PBEsol": -56.3, "HSE06": -61.0, "DD-PBE0": -62.1, "r²SCAN's_slowest_and_fastest_cells": [-77.3, -40.7]}, "400 °C": {"r²SCAN": -27.6, "r²SCAN+rVV10": -27.4, "PBEsol": -25.4, "HSE06": -28.0, "DD-PBE0": -28.6, "r²SCAN's_slowest_and_fastest_cells": [-37.1, -16.8]}}, "by_cell": {"cell 1": {"search": "15 paths that a learned potential proposed, 369 pulls and 20 bands met 268 sites and 50 converged saddles, in 19,838 force calls, of which the last 4,815 gained little or nothing. It had gone on from a lower site that was found after it first ended.", "barrier_eV": {"r²SCAN": 4.52, "r²SCAN+rVV10": 4.53, "PBEsol": 4.21, "HSE06": 4.57, "DD-PBE0": 4.63}, "r²SCAN": {"lowest_site": {"film's_bonds_changed": {"broken": {"Al–O": 9}, "made": {"Al–O": 3}}, "neighbours_Å": "O 1.80, O 1.99, O 2.10, O 2.34, O 2.49, Al 2.79", "cell's_moment_μB": 1.0, "guest's_Hirshfeld_moment_μB": 0.74, "highest_filled_level": {"over_the_film's_valence_edge_eV": 3.67, "share_on_the_guest": 0.62}, "film's_strain_energy_eV": 12.93, "atoms_within_3.6_Å_of_the_guest_xyz": "O 0.51 1.73 0.06; O -0.54 -0.61 1.82; O 1.18 -0.67 -1.60; O 1.69 -1.45 0.72; O -1.43 -2.03 0.04; Al -2.33 0.66 -1.37; Al 0.79 -1.67 2.40; Al -2.19 -1.37 1.76; Al 2.02 -2.35 -0.86; O -1.95 -0.78 -2.45; O 0.07 1.18 -3.09; Al 2.06 0.60 -2.61; Al -0.31 -0.56 -3.33; Al 0.96 3.24 0.79; Al -2.36 -2.16 -1.43; O -2.96 1.30 1.52"}, "highest_top": {"distance_from_the_lowest_site_Å": 9.1, "film's_bonds_changed_since_then": {"broken": {"Al–O": 4}, "made": {"Al–O": 9}}, "neighbours_Å": "O 2.08, O 2.11, O 2.30, Al 2.42, O 2.49, Al 2.54, O 2.73, O 2.82, Al 3.02", "guest's_Bader_charge_e": 0.24, "cell's_moment_μB": 1.0, "guest's_Hirshfeld_moment_μB": 0.6, "highest_filled_level": {"over_the_film's_valence_edge_eV": 3.57, "share_on_the_guest": 0.61}, "film's_strain_energy_eV": 4.91, "atoms_within_3.6_Å_of_the_guest_xyz": "O -1.75 -1.08 0.31; O 1.97 0.57 0.49; O -1.72 1.36 -0.70; Al 0.49 -2.36 0.26; O 1.39 1.00 -1.81; Al 1.17 2.24 -0.29; O 0.00 2.50 1.09; O 1.95 -1.82 -0.92; Al -2.73 -0.12 -0.80; Al 2.67 -0.11 -1.11; Al 0.58 -1.13 2.74; Al -1.82 2.25 0.95; Al -2.54 -0.89 1.96; O -0.22 -3.20 -1.07; O -2.84 0.93 1.65; Al -1.20 2.34 -2.24; O -1.21 -1.22 3.03; O 0.70 -2.84 1.90; O 0.08 3.20 -1.38; Al 2.77 0.43 2.11; O 1.26 0.49 3.24"}, "hops": [{"top_eV": 1.79, "neighbours_at_the_top_Å": "O 1.94, O 1.94, O 2.01, O 2.14", "next_site_eV": 1.25, "neighbours_there_Å": "O 1.98, O 1.98, O 2.08, O 2.16, Al 2.67, O 2.73", "guest_moves_Å": 0.4, "film's_largest_move_Å": 1.4, "lesser_sites_passed": 1}, {"top_eV": 2.99, "neighbours_at_the_top_Å": "O 1.97, O 1.99, O 2.34, O 2.47, Al 2.48, O 2.78", "next_site_eV": 1.98, "neighbours_there_Å": "O 1.91, O 2.06, O 2.35, O 2.48, Al 2.53, Al 2.67", "guest_moves_Å": 1.2, "film's_largest_move_Å": 2.3}, {"top_eV": 3.22, "neighbours_at_the_top_Å": "O 2.01, O 2.02, O 2.13, O 2.54, Al 2.63, Al 2.66", "next_site_eV": 1.65, "neighbours_there_Å": "O 2.17, O 2.24, O 2.26, O 2.31, Al 2.63", "guest_moves_Å": 1.7, "film's_largest_move_Å": 1.2, "lesser_sites_passed": 3}, {"top_eV": 4.5, "neighbours_at_the_top_Å": "O 2.07, O 2.13, O 2.36, Al 2.40, Al 2.47, O 2.53, Al 2.68, O 2.71", "next_site_eV": 1.8, "neighbours_there_Å": "O 2.02, O 2.10, O 2.50, O 2.58, Al 2.60, Al 2.62", "guest_moves_Å": 4.6, "film's_largest_move_Å": 0.8, "lesser_sites_passed": 9}, {"top_eV": 3.81, "neighbours_at_the_top_Å": "O 2.05, O 2.23, O 2.26, Al 2.51, O 2.53, Al 2.62, Al 2.62", "next_site_eV": 1.02, "neighbours_there_Å": "O 2.01, O 2.17, O 2.38, Al 2.60, O 2.60, O 2.65, Al 2.70, O 2.84", "guest_moves_Å": 3.8, "film's_largest_move_Å": 1.0, "lesser_sites_passed": 3}, {"top_eV": 4.52, "neighbours_at_the_top_Å": "O 2.08, O 2.11, O 2.30, Al 2.42, O 2.49, Al 2.54, O 2.73, O 2.82, Al 3.02", "next_site_eV": 2.96, "neighbours_there_Å": "O 2.16, O 2.18, O 2.31, O 2.33, O 2.42, Al 2.51, O 2.53, Al 2.55, Al 2.56, Al 2.69", "guest_moves_Å": 3.7, "film's_largest_move_Å": 0.7, "lesser_sites_passed": 1}], "film's_bonds_changed_at_the_end": {"broken": {"Al–O": 3}, "made": {"Al–O": 8}}, "lasting_change_in_the_film_eV": -0.17}}, "cell 2": {"search": "14 paths that a learned potential proposed, 826 pulls and 27 bands met 511 sites and 80 converged saddles, in 45,639 force calls, of which the last 9,768 gained little or nothing. It had gone on from a lower site that was found after it first ended.", "barrier_eV": {"r²SCAN": 6.5, "r²SCAN+rVV10": 6.43, "PBEsol": 6.01, "HSE06": 6.6, "DD-PBE0": 6.73}, "r²SCAN": {"lowest_site": {"film's_bonds_changed": {"broken": {"Al–O": 13}, "made": {"Al–O": 10}}, "neighbours_Å": "O 1.97, O 2.07, O 2.15, O 2.31, Al 2.73, Al 2.87", "cell's_moment_μB": 1.0, "guest's_Hirshfeld_moment_μB": 0.77, "highest_filled_level": {"over_the_film's_valence_edge_eV": 3.15, "share_on_the_guest": 0.59}, "lowest_empty_level": {"over_the_film's_valence_edge_eV": 4.37, "share_on_the_guest": 0.54}, "film's_strain_energy_eV": 6.82, "atoms_within_3.6_Å_of_the_guest_xyz": "O -0.97 -1.71 0.14; O 0.56 1.51 1.30; O -1.92 0.42 0.87; O 1.96 -0.63 -1.04; Al 0.37 -2.53 0.94; Al 2.44 -0.76 0.96; Al -0.38 -0.39 -2.82; O 1.75 2.27 -1.12; Al -2.61 -1.67 0.61; Al 1.63 -2.23 -1.72; Al 1.40 2.95 0.56; Al -3.20 0.98 -0.31; Al 2.87 0.86 -1.53; Al -0.04 1.68 2.93; O 0.93 -3.30 -0.58; Al -2.41 0.27 2.59; O -0.83 0.18 3.45"}, "highest_top": {"distance_from_the_lowest_site_Å": 4.6, "film's_bonds_changed_since_then": {"broken": {"Al–O": 12}, "made": {"Al–O": 10}}, "neighbours_Å": "O 1.96, O 1.97, O 2.04, O 2.08, O 2.45, Al 2.57, O 2.57, O 2.77", "cell's_moment_μB": 1.0, "guest's_Hirshfeld_moment_μB": 1.21, "highest_filled_level": {"over_the_film's_valence_edge_eV": 2.92, "share_on_the_guest": 0.47}, "lowest_empty_level": {"over_the_film's_valence_edge_eV": 4.16, "share_on_the_guest": 0.56}, "film's_strain_energy_eV": 13.83, "atoms_within_3.6_Å_of_the_guest_xyz": "O -1.94 0.18 -0.11; O 0.34 0.43 1.89; O 0.51 1.97 -0.19; O -0.41 -1.85 0.87; O -0.91 -1.39 -1.80; Al -0.12 0.05 -2.57; O 2.49 0.47 0.42; Al 1.34 1.85 1.39; Al -2.09 -1.69 -0.11; O 1.60 -0.03 -2.26; Al -0.23 -1.19 2.65; O -1.36 1.34 -2.42; Al 0.86 -3.04 0.22; Al 2.97 0.37 -1.26; Al -2.90 1.17 -1.43"}, "hops": [{"top_eV": 3.92, "neighbours_at_the_top_Å": "O 1.90, O 2.05, O 2.36, O 2.40, Al 2.58, O 2.60, O 2.63", "next_site_eV": 1.39, "neighbours_there_Å": "O 1.93, O 2.06, O 2.20, O 2.24, O 2.34, O 2.35, Al 2.50", "guest_moves_Å": 2.7, "film's_largest_move_Å": 0.9}, {"top_eV": 5.72, "top_is": "the highest point of a pull or a band, as no saddle converged", "neighbours_at_the_top_Å": "O 1.93, O 2.02, O 2.06, O 2.10, O 2.45, Al 2.61, O 2.80", "next_site_eV": 1.28, "neighbours_there_Å": "O 1.98, O 1.98, O 1.99, O 2.23, Al 2.73", "guest_moves_Å": 2.0, "film's_largest_move_Å": 2.7}, {"top_eV": 6.02, "top_is": "the highest point of a pull or a band, as no saddle converged", "neighbours_at_the_top_Å": "O 2.01, O 2.01, O 2.21, O 2.28, O 2.40, O 2.48, O 2.63", "next_site_eV": 0.5, "neighbours_there_Å": "O 2.02, O 2.11, O 2.26, O 2.28, O 2.35, O 2.46, O 2.49, Al 2.56", "guest_moves_Å": 0.9, "film's_largest_move_Å": 1.5}, {"top_eV": 6.5, "top_is": "the highest point of a pull or a band, as no saddle converged", "neighbours_at_the_top_Å": "O 1.96, O 1.97, O 2.04, O 2.08, O 2.45, Al 2.57, O 2.57, O 2.77", "next_site_eV": 3.24, "neighbours_there_Å": "O 2.03, O 2.12, O 2.14, O 2.19, O 2.19, O 2.45, Al 2.65", "guest_moves_Å": 6.3, "film's_largest_move_Å": 1.9, "lesser_sites_passed": 10}, {"top_eV": 6.04, "neighbours_at_the_top_Å": "O 1.91, O 2.02, O 2.15, O 2.17, O 2.40, Al 2.56", "next_site_eV": 3.99, "neighbours_there_Å": "O 1.95, O 1.98, O 2.00, O 2.33, O 2.35, Al 2.60", "guest_moves_Å": 2.6, "film's_largest_move_Å": 1.1, "lesser_sites_passed": 1}, {"top_eV": 6.32, "top_is": "the highest point of a pull or a band, as no saddle converged", "neighbours_at_the_top_Å": "O 1.88, O 2.05, O 2.26, Al 2.63, O 2.67", "next_site_eV": 3.61, "neighbours_there_Å": "O 2.04, O 2.09, O 2.14, O 2.17, O 2.29, Al 2.79", "guest_moves_Å": 3.6, "film's_largest_move_Å": 2.7, "lesser_sites_passed": 10}], "film's_bonds_changed_at_the_end": {"broken": {"Al–O": 32}, "made": {"Al–O": 27}}, "lasting_change_in_the_film_eV": 3.22}}, "cell 3": {"search": "3 paths that a learned potential proposed, 664 pulls and 36 bands met 452 sites and 57 converged saddles, in 38,734 force calls, of which the last 4,296 gained little or nothing. It had gone on from a lower site that was found after it first ended.", "barrier_eV": {"r²SCAN": 3.97, "r²SCAN+rVV10": 3.95, "PBEsol": 3.68, "HSE06": 4.03, "DD-PBE0": 4.1}, "r²SCAN": {"lowest_site": {"film's_bonds_changed": {"broken": {"Al–O": 7}, "made": {"Al–O": 8}}, "neighbours_Å": "O 2.04, O 2.06, O 2.13, O 2.17, Al 2.55, O 2.58, Al 2.71", "guest's_Bader_charge_e": 1.01, "cell's_moment_μB": 1.0, "guest's_Hirshfeld_moment_μB": 0.66, "highest_filled_level": {"over_the_film's_valence_edge_eV": 3.76, "share_on_the_guest": 0.55}, "film's_strain_energy_eV": 10.15, "atoms_within_3.6_Å_of_the_guest_xyz": "O -1.30 -1.57 0.08; O 1.64 -1.25 -0.11; O 1.12 1.02 -1.50; O -1.23 1.78 -0.08; Al 1.45 0.93 1.89; O -0.38 -1.20 -2.25; Al -0.45 -0.84 2.53; Al 1.04 -0.25 -2.68; Al -0.21 2.94 0.78; Al -0.91 -2.78 -1.15; O 0.26 2.26 2.47; Al -2.76 -1.73 1.12; Al -2.98 1.80 0.41; Al 1.73 -3.02 0.37; O 1.27 3.28 -0.15; O -3.49 0.04 0.73; O 1.32 -0.44 3.29; Al 1.14 2.82 -1.91"}, "highest_top": {"distance_from_the_lowest_site_Å": 9.7, "film's_bonds_changed_since_then": {"broken": {"Al–O": 15}, "made": {"Al–O": 20}}, "neighbours_Å": "O 1.96, O 2.02, O 2.10, O 2.31, Al 2.66", "cell's_moment_μB": 1.0, "guest's_Hirshfeld_moment_μB": 0.57, "highest_filled_level": {"over_the_film's_valence_edge_eV": 2.83, "share_on_the_guest": 0.32}, "lowest_empty_level": {"over_the_film's_valence_edge_eV": 4.15, "share_on_the_guest": 0.56}, "film's_strain_energy_eV": 10.97, "atoms_within_3.6_Å_of_the_guest_xyz": "O 1.10 0.41 1.57; O -1.72 -0.87 -0.60; O 0.41 1.51 -1.40; O -0.82 1.99 0.84; Al 0.55 0.24 -2.59; Al 0.51 -2.51 0.72; Al 0.58 2.05 1.98; Al -0.52 2.84 -0.78; O -2.21 -0.23 2.02; O 0.41 -1.55 -2.58; Al 2.89 0.47 0.86; Al -2.39 -1.68 0.95; Al -1.42 -1.53 -2.35; O -1.18 0.23 -3.03; O -1.13 -2.80 1.29; Al -2.47 1.61 1.62"}, "hops": [{"top_eV": 3.85, "top_is": "the highest point of a pull or a band, as no saddle converged", "neighbours_at_the_top_Å": "O 2.05, O 2.06, O 2.07, O 2.07, O 2.09, Al 2.59", "next_site_eV": 1.45, "neighbours_there_Å": "O 2.03, O 2.03, O 2.22, O 2.25, O 2.48, Al 2.60", "guest_moves_Å": 5.6, "film's_largest_move_Å": 1.4, "lesser_sites_passed": 10}, {"top_eV": 2.97, "top_is": "the highest point of a pull or a band, as no saddle converged", "neighbours_at_the_top_Å": "O 2.17, O 2.18, O 2.25, O 2.52, Al 2.63, Al 2.66", "next_site_eV": 0.96, "neighbours_there_Å": "O 2.06, O 2.10, O 2.19, O 2.41, Al 2.67", "guest_moves_Å": 1.7, "film's_largest_move_Å": 1.1, "lesser_sites_passed": 2}, {"top_eV": 3.3, "top_is": "the highest point of a pull or a band, as no saddle converged", "neighbours_at_the_top_Å": "O 1.98, O 2.22, O 2.26, O 2.45, Al 2.62, Al 2.66, O 2.69, Al 2.96", "next_site_eV": 1.73, "neighbours_there_Å": "O 1.94, O 2.16, O 2.16, O 2.24, O 2.37, Al 2.68, Al 2.84", "guest_moves_Å": 3.8, "film's_largest_move_Å": 1.6, "lesser_sites_passed": 2}, {"top_eV": 3.39, "neighbours_at_the_top_Å": "O 1.96, O 2.19, O 2.21, O 2.31, Al 2.70, Al 2.75, O 2.79, Al 2.82", "next_site_eV": 1.79, "neighbours_there_Å": "O 1.98, O 2.02, O 2.05, O 2.31, O 2.51, Al 2.75, Al 2.77", "guest_moves_Å": 2.4, "film's_largest_move_Å": 1.6, "lesser_sites_passed": 5}, {"top_eV": 3.58, "neighbours_at_the_top_Å": "O 2.02, O 2.12, O 2.12, O 2.31, Al 2.51, O 2.95", "next_site_eV": 1.72, "neighbours_there_Å": "O 1.87, O 2.07, O 2.17, Al 2.67, Al 2.84", "guest_moves_Å": 3.7, "film's_largest_move_Å": 1.5, "lesser_sites_passed": 4}, {"top_eV": 3.97, "neighbours_at_the_top_Å": "O 1.96, O 2.02, O 2.10, O 2.31, Al 2.66", "next_site_eV": 3.06, "neighbours_there_Å": "O 1.99, O 2.10, O 2.14, O 2.20, O 2.21, O 2.27, Al 2.87", "guest_moves_Å": 2.4, "film's_largest_move_Å": 1.2}], "film's_bonds_changed_at_the_end": {"broken": {"Al–O": 18}, "made": {"Al–O": 22}}, "lasting_change_in_the_film_eV": 2.55}}, "cell 4": {"search": "11 paths that a learned potential proposed, 316 pulls and 28 bands met 261 sites and 48 converged saddles, in 21,340 force calls, of which the last 5,563 gained little or nothing. It had gone on from a lower site that was found after it first ended.", "barrier_eV": {"r²SCAN+rVV10": 6.7, "PBEsol": 6.62, "HSE06": 6.74, "DD-PBE0": 6.77}, "r²SCAN": {"lowest_site": {"film's_bonds_changed": {"broken": {"Al–O": 16}, "made": {"Al–O": 14}}, "neighbours_Å": "O 2.02, O 2.03, O 2.09, O 2.18, O 2.22, Al 2.60, O 2.89", "guest's_Bader_charge_e": 1.41, "cell's_moment_μB": 1.0, "guest's_Hirshfeld_moment_μB": 0.67, "highest_filled_level": {"over_the_film's_valence_edge_eV": 3.06, "share_on_the_guest": 0.58}, "lowest_empty_level": {"over_the_film's_valence_edge_eV": 4.4, "share_on_the_guest": 0.57}, "film's_strain_energy_eV": 10.81, "atoms_within_3.6_Å_of_the_guest_xyz": "O -0.60 -0.28 -1.90; O 1.21 -1.46 -0.74; O -0.52 2.01 0.18; O -1.25 0.13 1.78; O 1.01 -0.95 1.73; Al 2.34 0.90 -0.68; Al 1.07 -2.54 0.74; O -0.71 -2.75 0.55; Al -1.46 1.88 1.72; Al 0.43 -1.76 -2.39; Al 2.51 -0.06 1.92; Al -0.46 -0.87 3.05; Al -1.82 0.81 -2.67; Al 0.74 3.27 -0.15; O 3.51 0.10 0.46"}, "highest_top": {"distance_from_the_lowest_site_Å": 7.6, "film's_bonds_changed_since_then": {"broken": {"Al–O": 11}, "made": {"Al–O": 10}}, "neighbours_Å": "O 1.82, O 2.02, O 2.19, O 2.51, O 2.85", "cell's_moment_μB": 1.0, "guest's_Hirshfeld_moment_μB": 0.63, "highest_filled_level": {"over_the_film's_valence_edge_eV": 2.7, "share_on_the_guest": 0.56}, "lowest_empty_level": {"over_the_film's_valence_edge_eV": 4.47, "share_on_the_guest": 0.53}, "film's_strain_energy_eV": 13.0, "atoms_within_3.6_Å_of_the_guest_xyz": "O 1.08 1.43 0.35; O 0.38 -0.61 -1.89; O -1.26 -1.45 1.06; O 1.39 -2.08 0.22; Al -0.37 2.52 0.11; Al -0.51 1.01 -2.37; Al 0.25 -2.18 1.58; O -2.71 0.83 0.26; O 0.87 -1.00 2.65; Al 0.76 -2.48 -1.47; O -1.09 -2.63 -1.14; O -2.24 0.26 -2.27; O -1.09 2.47 1.79; O 3.12 0.02 -0.87; Al -2.34 1.25 1.91; Al 3.05 -1.30 0.25; O -1.20 2.73 -1.55; Al 2.37 -0.16 -2.55; Al -2.28 -2.72 0.29"}, "hops": [{"top_eV": 3.84, "top_is": "the highest point of a pull or a band, as no saddle converged", "neighbours_at_the_top_Å": "O 1.92, O 2.00, O 2.12, O 2.26, Al 2.59, O 2.71", "next_site_eV": 2.03, "neighbours_there_Å": "O 1.95, O 2.03, O 2.08, O 2.20, O 2.43, O 2.80, Al 3.09", "guest_moves_Å": 3.4, "film's_largest_move_Å": 1.1, "lesser_sites_passed": 2}, {"top_eV": 3.72, "neighbours_at_the_top_Å": "O 1.81, O 2.06, O 2.16, O 2.62, Al 2.62, O 2.83", "next_site_eV": 3.17, "neighbours_there_Å": "O 1.82, O 2.15, O 2.17, O 2.26, Al 2.61, O 2.74, O 2.89", "guest_moves_Å": 2.3, "film's_largest_move_Å": 1.4, "lesser_sites_passed": 1}, {"top_eV": 4.18, "top_is": "a site with next to no barrier beside it", "neighbours_at_the_top_Å": "O 1.85, O 2.16, O 2.21, O 2.30, O 2.41, O 2.47, O 2.74", "next_site_eV": 2.69, "neighbours_there_Å": "O 1.80, O 2.06, O 2.14, O 2.15, Al 2.64, O 2.81", "guest_moves_Å": 0.6, "film's_largest_move_Å": 1.6, "lesser_sites_passed": 3}, {"neighbours_at_the_top_Å": "O 1.82, O 2.02, O 2.19, O 2.51, O 2.85", "next_site_eV": 4.96, "neighbours_there_Å": "O 2.05, O 2.06, O 2.13, O 2.16, O 2.18, O 2.19, Al 2.62, O 2.88", "guest_moves_Å": 4.2, "film's_largest_move_Å": 3.0, "lesser_sites_passed": 2}, {"top_eV": 6.06, "neighbours_at_the_top_Å": "O 2.01, O 2.03, O 2.07, O 2.08, O 2.10", "next_site_eV": 4.72, "neighbours_there_Å": "O 1.98, O 2.05, O 2.07, O 2.10, O 2.11, O 2.63, Al 3.30", "guest_moves_Å": 0.2, "film's_largest_move_Å": 1.9, "lesser_sites_passed": 1}, {"top_eV": 6.27, "top_is": "the highest point of a pull or a band, as no saddle converged", "neighbours_at_the_top_Å": "O 1.94, O 1.98, O 2.05, O 2.36, O 2.43, O 2.63", "next_site_eV": 5.03, "neighbours_there_Å": "O 1.90, O 2.09, O 2.10, O 2.11, O 2.34, Al 2.54, O 2.89", "guest_moves_Å": 1.3, "film's_largest_move_Å": 0.9}], "film's_bonds_changed_at_the_end": {"broken": {"Al–O": 13}, "made": {"Al–O": 13}}, "lasting_change_in_the_film_eV": 5.56}}}, "doubts": ["Some of these results are doubtful; see the notes after them."], "notes_on_the_results": {"doubts": ["At the highest top in cell 1, the state in HSE06 and DD-PBE0 has a moment of about 3 μB, but the structure was found with 1.", "At the highest top in cell 2, in r²SCAN, r²SCAN+rVV10, PBEsol, HSE06 and DD-PBE0, an electron lies in the film, away from the guest.", "The highest top in cell 2 is the highest point of a pull or a band, as no saddle converged, so it's rough, and more often too high than too low.", "In cell 2 the guest leaves the film damaged, so a lower way probably exists, which may be a collective one.", "In cell 3 the guest leaves the film damaged, so a lower way probably exists, which may be a collective one.", "In cell 4 the guest leaves the film damaged, so a lower way probably exists, which may be a collective one."]}, "run_times": ["further relaxations at one charge, in r²SCAN at the searches' cutoff, in our DFT code, 4 runs (111 atoms): 98 to 136 s each on one H100.", "a stretch of the search for hops, in r²SCAN at the searches' cutoff, in our DFT code, 19 runs (111 atoms): 565 to 4,230 s each on one H100.", "searches for saddles and their ends with a learned potential, and not DFT, 16 runs (111 atoms): 321 to 1,067 s each on one shared H100.", "saddles from proposed paths, in r²SCAN at the searches' cutoff, in our DFT code, 7 runs (111 atoms): 114 to 585 s each on one H100.", "bands that could complete a lower chain, in r²SCAN at the searches' cutoff, in our DFT code, 6 runs (111 atoms): 46 to 137 s each on one H100.", "relaxations of the film with the guest taken out, in r²SCAN at the searches' cutoff, in our DFT code, 8 runs (110 atoms): 153 to 525 s each on 4 vCPUs (AMD EPYC, AMD EPYC 9755, Intel Xeon).", "single points in r²SCAN, with the search for lower states, in our DFT code, 20 runs (110 to 111 atoms): 40 to 721 s each on 8 vCPUs (AMD EPYC 9755).", "single points in r²SCAN, then r²SCAN+rVV10, then PBEsol, with the search for lower states, in our DFT code, 11 runs (111 atoms): 151 to 352 s each on 8 vCPUs (AMD EPYC 9755).", "single points in HSE06, then DD-PBE0, with the search for lower states, in our DFT code, 11 runs (111 atoms): 27 to 44 s each on one H100."]}